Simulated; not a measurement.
{"formula": "Mg3HgS4", "space_group": "Pmn2_1", "property": "effective masses", "method": {"name": "r²SCAN without spin–orbit coupling or phonons, as the bare bands' conductivity masses, averaged over each edge's carriers at 300 K", "program": "The DFT code and BoltzTraP2 26.3.1", "known_error": "In our tests against HSE06 with spin–orbit coupling, r²SCAN's mean masses were 8% off for the electrons of 12 semiconductors and 13% off for the holes of nine, which were mostly too light."}, "notes": ["A carrier's mass is the harmonic mean over directions.", "The distance to the next band is the least at one k-point, among the states within 0.1 eV of the edge.", "The remaining notes are on the crystal's structure and ground state.", "The gap in r²SCAN is typically 20 to 30% too narrow, by our tests."], "structure": {"cell": {"a": 8.114, "b": 7.025, "c": 6.585}, "sites": [["Mg", "2a", 0, 0.1684, 0], ["Mg", "4b", 0.2501, 0.6662, 0.0005], ["Hg", "2a", 0, 0.8333, 0.4975], ["S", "2a", 0, 0.1791, 0.6277], ["S", "2a", 0, 0.8351, 0.1064], ["S", "4b", 0.2413, 0.3389, 0.1282]], "relaxed_in": "r²SCAN", "starting_structure": "a calculated one from the Alexandria database"}, "values": {"electron_mass_mₑ": 0.31, "electron_masses_by_direction_mₑ": {"along a": 0.27, "along c": 0.31, "along b": 0.37}, "electron_density_of_states_mass_mₑ": 0.3, "effective_density_of_conduction_states_at_300_K_per_cm3": 4.2e+18, "conduction_bottom_at": "Γ", "distance_to_the_next_conduction_band_eV": 0.68, "hole_mass_mₑ": 1.8, "hole_masses_by_direction_mₑ": {"along a": 1.1, "along c": 2.5, "along b": 3.3}, "hole_density_of_states_mass_mₑ": 2.5, "effective_density_of_valence_states_at_300_K_per_cm3": 9.7e+19, "valence_top_at": "Γ", "distance_to_the_next_valence_band_eV": 0.0}, "ground_state": {"method": "r²SCAN", "program": "dft", "energy_above_hull_meV_per_atom": 29, "magnetic_order": "none"}, "run_times": {"this_property": ["r²SCAN single point with band energies, 6 runs (16 atoms, 36 k-points): from 12 s (bands at 36 k-points) to 38 s (bands at 320 k-points) on 16 vCPUs (AMD EPYC), summing to 2.5 min.", "BoltzTraP2, band interpolation and Boltzmann transport (16 atoms, 7 bands, 514 irreducible k-points): 14 s on 4 vCPUs (AMD EPYC).", "Together these used 40 vCPU-minutes."]}}